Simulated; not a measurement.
{"formula": "CaCrF5", "space_group": "P2_1/c", "property": "refractive index and optical absorption", "method": {"name": "r²SCAN+U by independent particles, moved to HSE06's gap, without excitons, local fields, phonons or spin–orbit coupling", "program": "dft", "known_error": "We have no test on magnets, and in our tests on 54 other crystals with direct gaps over 1.2 eV, it missed the refractive index measured below the gap by 3% on average."}, "notes": ["In a magnet one shift for all transitions is crude, and those within an ion's own shell, which colour many such crystals, are missing.", "The onsets share the error of HSE06's gap. In our tests on 44 magnetic insulators of 3d metals, HSE06 missed the measured gap, mostly an edge of absorption, by 0.7 eV on average, and was usually too wide.", "Coordinates of k are in the reciprocal axes of the conventional cell.", "The remaining notes are on the crystal's structure and ground state.", "In our tests on five chlorides and bromides, the gap in r²SCAN with a U was up to 1.5 eV too narrow. We have tested no fluoride, whose gap may be several eV too narrow.", "r²SCAN+U can choose the wrong magnetic order, or give one to a crystal that really has none."], "caution": "Some of these results are doubtful; see the notes after them.", "values": {"refractive_index_at_long_wavelengths": 1.48, "electronic_permittivity": 2.19, "refractive_index_at_589_nm": 1.49, "refractive_index_at_589_nm_by_polarisation": {"at 3° from c": 1.48, "nearly perpendicular to the bc plane": 1.5, "along b": 1.5}, "birefringence_at_long_wavelengths": 0.02, "birefringence_at_589_nm": 0.02, "abbe_number": 67, "onset_of_direct_absorption_at_1_per_μm_eV": 5.1, "onset_above_band_gap_eV": 0.34, "onset_of_direct_absorption_at_10_per_μm_eV": 8.57, "direct_absorption_at_589_nm_per_μm": 0, "efficiency_of_an_ideal_solar_cell_0.5_μm_thick_by_direct_absorption_percent": 0.0}, "structure": {"cell": {"a": 5.44, "b": 10.102, "c": 7.498, "beta": 109.72}, "sites": [["Ca", "4e", 0.0312, 0.0204, 0.2551], ["Cr", "4e", 0.3919, 0.2459, 0.5996], ["F", "4e", 0.105, 0.122, 0.5556], ["F", "4e", 0.1466, 0.1123, 0.004], ["F", "4e", 0.3266, 0.6399, 0.362], ["F", "4e", 0.3617, 0.2007, 0.3412], ["F", "4e", 0.3844, 0.603, 0.8074]], "relaxed_in": "r²SCAN+U (U = 1 eV on Cr)", "starting_structure": "a calculated one from the Alexandria database"}, "ground_state": {"method": "r²SCAN+U", "program": "dft", "energy_above_hull_meV_per_atom": 9, "magnetic_order": "ferromagnetic", "kind_of_order_is_decided_in_this_method": false}, "notes_on_the_results": {"notes": ["Every transition is moved up by 1.75 eV, which makes the least direct gap 4.76 eV, as in HSE06. That is also its band gap.", "The transition across r²SCAN+U's least direct gap, at the zone-boundary point k = (0.5, 0, 0), is forbidden or nearly so: its Kane energy 2|p|²/m is under 0.01 eV. No transition at that point up to 3.0 eV higher has a mean Kane energy of 1 eV.", "Direct absorption that is under 1 per μm, but can still matter in a thick piece, begins at the least direct gap of 4.76 eV.", "Some polarisation reaches 1 per μm at 5.06 eV, but from 6.68 to 7.50 eV none does, and only at 7.54 eV do they all. The first polarisation lies along c and the last at 23° from a, 48° apart. In between, the strongest absorption falls back to 0.00 per μm, at 6.91 eV.", "Up to 12 eV, the mean ε₂, smoothed by 0.1 eV, has peaks of 0.20 at 5.4 eV, 2.9 at 9.8 eV and 1.9 at 11.1 eV.", "A weaker band lies below the main absorption, and the onset at 1 per μm may be either's.", "The remaining notes are on the crystal's structure and ground state.", "The magnetic order is undecided, since the lowest states are too close to rank with confidence.", "The gap depends on the order: in r²SCAN+U and on the same k-points, another state, with opposed spins and no net moment, has a gap that is 0.46 eV wider."]}, "run_times": {"this_property": ["HSE06 single point with band energies (28 atoms, 12 k-points, bands at 6 k-points, spin-polarised): 48 s on 16 vCPUs (AMD EPYC).", "r²SCAN+U single point with independent-particle optics (28 atoms, 108 k-points, 248 bands, k·p interpolation between the k-points, spin-polarised): 2.5 min on 16 vCPUs (AMD EPYC).", "r²SCAN+U single point with independent-particle optics (28 atoms, 108 k-points, 1 k-point for the optics, 84 empty bands, spin-polarised): 77 s on 16 vCPUs (AMD EPYC).", "Together these used 73 vCPU-minutes."]}}